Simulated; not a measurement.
{"title": "Diffusion of Ru through HfB₂, by Hf vacancies", "series": ["Guests in HfB₂, on the Hf site", "Ru in conducting borides, oxides and phosphides, on a metal's site"], "method": "Plane-wave PAW DFT in our DFT code, in a neutral periodic cell of the ideal crystal, of fixed size, at 0 K, with no zero-point energy or spin–orbit coupling. The learned potential PET-OMat-S 1.0 proposed starting structures, and gives none of the values. r²SCAN relaxed them with quicker settings: a 2×2×2 k-mesh, a smearing of 0.2 eV, coarser grids, larger cores for a host's late metals, and plane waves that fade out around 390 eV. r²SCAN's energies are single points at those structures, on a 5×5×5 mesh (interpolated from a coarser one) with that cutoff at 450 eV and a search for lower electronic and magnetic states, and are extrapolated from a smearing of 0.1 eV to none. PBEsol, RPBE and optB86b-vdW gave single points on the coarse mesh, with spin only where r²SCAN has moments and with those structures stretched to each one's own lattice, and take r²SCAN's correction for the mesh. HSE06 did likewise at r²SCAN's lattice, for r²SCAN's lowest form and highest saddle alone, though a hybrid on so coarse a mesh is unreliable in a conductor.", "search": "The potential found 13 forms and tried 101 paths between them. r²SCAN then made 18 relaxations, screened the saddles that could matter by single points, and made 6 climbing-image elastic bands, from bent starts. No saddle's vibrations were calculated. The search allows one vacancy, within 5.7 Å of the guest, and at most one host atom on a wrong site, so it leaves out clusters of vacancies. This is diffusion through the perfect lattice, while in a real film grain boundaries are often much faster.", "definitions": "The migration barrier is the highest saddle of the lowest path found on which the guest can travel without end, over the defect's lowest form. The pair has to travel as a whole, so the vacancy must also get round the guest, or leave it and come back. A binding energy is positive where the two attract. The activation energies are the highest saddle over the lone guest on its site, with and without the cost of making the vacancy, and hold at low temperature while few guests are paired. But where a vacancy costs less than the binding energy, most guests on these sites are paired in equilibrium, so the one with equilibrium vacancies counts from the pair, and equals the migration barrier. Clusters aren't allowed for. A guest that prefers another sort of site has to pay that difference too. A removed host atom goes to a reservoir at either of two limits. Each is where the host meets that pure element (hexagonal close-packed Hf; α-rhombohedral B) or, if that comes first, where the other element's vacancies cost nothing. Each method has its own limits, which are named as in r²SCAN. These are outer bounds, which ignore antisites, the host's other compounds and any that the guest would form. A relaxation volume is by how much the defect would swell the crystal at a fixed shape (which the bulk modulus also assumes), and directions are on the conventional cell's three axes.", "known_errors": "Against measurements, the main method's activation energies with equilibrium vacancies, taken at a pure element's chemical potential or midway between the two and not at these records' narrower limits, were 51% off on average (2.25 eV, and at worst 101% too high, for Mo in MoSi₂) for 10 cases in TiC, ZrC, NbC, NiAl, MoSi₂, TiSi₂, CoSi₂ and TiN, and 9 were too high. That misses our mark for the values. The other functionals erred alike. The cell's size and the search's limits explain a part. The rest, which wasn't tested, is probably that real samples are off stoichiometry, and diffuse by clusters of defects or along boundaries. So diffusion in a real film may be many decades faster. The barrier wasn't checked apart from the other terms. In tests, a final mesh 1.6 times as dense moved 9 barriers by 0.01 eV on average (0.4% of their size, and 0.03 eV at most), and 21 vacancies' formation energies by 0.03 eV on average (1.4% of their size, and 0.13 eV at most). Cells of twice the size moved 14 barriers by 0.09 eV on average (3.0% of their size, and 0.39 eV at most), and 12 vacancies' formation energies by 0.07 eV on average (2.3% of their size, and 0.29 eV at most). VASP in our DFT code's place moved 7 barriers by 0.01 eV on average (0.3% of their size, and 0.02 eV at most), and 4 vacancies' formation energies by 0.01 eV on average (0.3% of their size, and 0.02 eV at most). The search can miss a lower path or form. Of 53 routes that a test searched again, twice as hard and with other potentials, 4 ended with a saddle or a resting form over 0.1 eV lower, and 2 with one that much higher, by up to 23% of the barrier. Binding energies are less sure in proportion. The denser mesh moved 7 of them by 0.03 eV on average (9% of their size, and 0.06 eV at most), and the larger cells moved 10 by 0.04 eV (10%, and 0.14 eV at most).", "doubts": ["Some of these results are doubtful; see the notes after them."], "host": {"name": "HfB₂", "structure": "AlB₂ type", "space_group": "P6/mmm (191)", "r²SCAN lattice constants, Å": [3.137, 3.137, 3.479], "r²SCAN bulk modulus, GPa": 258, "supercell": "192 sites, at least 12.55 Å from their images", "formation energy, eV per atom": {"r²SCAN": -1.07, "PBEsol": -1.08, "RPBE": -0.98, "optB86b-vdW": -1.04}, "r²SCAN mean Bader charges, e": {"Hf": 1.69, "B": -0.85}, "r²SCAN chemical potentials, in eV from the pure elements'": {"Hf-rich": {"Hf": 0.0, "B": -1.6}, "B-rich": {"Hf": -3.21, "B": 0.0}}}, "values": {"migration barrier, eV": {"r²SCAN": 5.43, "PBEsol": 5.69, "RPBE": 5.22, "optB86b-vdW": 5.44, "HSE06": 5.66}, "vacancy's formation energy, eV": {"against pure Hf": {"r²SCAN": 4.62, "PBEsol": 5.1, "RPBE": 4.33, "optB86b-vdW": 4.76}, "Hf-rich": {"r²SCAN": 4.62, "PBEsol": 5.1, "RPBE": 4.33, "optB86b-vdW": 4.76}, "B-rich": {"r²SCAN": 1.41, "PBEsol": 1.86, "RPBE": 1.39, "optB86b-vdW": 1.63}}, "activation energy with equilibrium vacancies, eV": {"Hf-rich": {"r²SCAN": 9.43, "PBEsol": 10.13, "RPBE": 8.95, "optB86b-vdW": 9.57}, "B-rich": {"r²SCAN": 6.22, "PBEsol": 6.9, "RPBE": 6.02, "optB86b-vdW": 6.44}}, "binding energy of the lowest pair, eV": {"r²SCAN": 0.62, "PBEsol": 0.65, "RPBE": 0.6, "optB86b-vdW": 0.63}, "activation energy at a fixed concentration of vacancies, eV": {"r²SCAN": 4.81, "PBEsol": 5.03, "RPBE": 4.63, "optB86b-vdW": 4.81}, "r²SCAN binding energy of a pair 5.43 Å apart, partly with the quicker settings, eV": 0.05, "the path's highest hop that moves the guest": {"in which": "the guest moves 2.93 Å", "its top over the lowest pair, eV": {"r²SCAN": 3.71, "PBEsol": 4.31, "RPBE": 3.77, "optB86b-vdW": 4.06}}, "directions": "That barrier is for travel within the (0 0 1) plane or any equivalent. No way in all three dimensions was established. A vacancy that goes further than 5.7 Å from the guest wasn't tried, and might open more directions at that barrier.", "agreement": "r²SCAN, PBEsol, RPBE and optB86b-vdW put the migration barrier from 5.22 to 5.69 eV, a spread of 9% of r²SCAN's value."}, "rates": {"about": "Each is log₁₀ of a rate in s⁻¹, as ν exp(−E/kT) with that functional's energy. ν is 3.9 THz, the frequency in a sine-shaped well of the limiting hop's r²SCAN height, length and mass. That leaves out the entropy and the number of equivalent hops, which can add two or more decades, and an error of 0.1 eV is 0.75 decades at 400 °C.", "one pair's passages over the highest saddle": {"100 °C": {"r²SCAN": -60.7, "PBEsol": -64.2, "RPBE": -57.9, "optB86b-vdW": -60.9}, "400 °C": {"r²SCAN": -28.1, "PBEsol": -30.0, "RPBE": -26.5, "optB86b-vdW": -28.1}, "800 °C": {"r²SCAN": -12.9, "PBEsol": -14.1, "RPBE": -11.9, "optB86b-vdW": -13.0}}}, "the lowest form, in r²SCAN": {"form": "The guest is on a site of Hf, 0.1 Å from its centre. Empty site: Hf (3.0 Å from the guest).", "guest's nearest atoms' distances, Å": {"B": [2.42, 2.42, 2.42, 2.42, 2.49, 2.49, 2.49, 2.49, 2.57, 2.57, 2.57, 2.57], "Hf": [3.06, 3.06]}, "guest's Bader charge, e": 0.27, "guest's Bader volume, Å³": 14.6, "guest's moment, μB": 0.0, "relaxation volume, Å³": -7.5, "atoms around the guest (x y z from it, Å)": "B -1.50 -0.83 1.71; B -1.50 -0.83 -1.71; B 0.03 -1.72 1.71; B 0.03 -1.72 -1.71; B -1.50 0.97 1.74; B 1.59 -0.81 1.74; B -1.50 0.97 -1.74; B 1.59 -0.81 -1.74; B 1.61 0.99 1.75; B 0.05 1.89 1.75; B 1.61 0.99 -1.75; B 0.05 1.89 -1.75; Hf -3.06 0.06 0.00; Hf 1.58 -2.62 0.00; Hf 3.17 0.09 0.00; Hf -1.51 2.80 0.00; Hf 1.61 2.79 0.00; Hf 0.05 0.09 3.49; Hf 0.05 0.09 -3.50"}, "the highest saddle, in r²SCAN": {"on a hop in which": "an atom of Hf moves 3.06 Å", "that atom's nearest atoms' distances, Å": {"B": [2.14, 2.15, 2.39, 2.39, 2.62, 2.62, 2.62, 2.62], "Ru": [2.58]}, "guest's nearest atoms' distances, Å": {"B": [2.26, 2.26, 2.38, 2.39, 2.39, 2.39, 2.68, 2.69, 2.69, 2.69], "Hf": [2.58, 2.82, 2.82]}, "guest's Bader charge, e": -0.11, "guest's Bader volume, Å³": 14.4, "guest's moment, μB": 0.0, "relaxation volume, Å³": 1.2, "atoms around the guest (x y z from it, Å)": "B 1.23 0.71 1.77; B 1.23 0.71 -1.77; B -0.35 1.57 1.76; B -0.35 1.57 -1.76; B 1.19 -1.10 1.76; B 1.19 -1.10 -1.76; Hf -2.23 -1.29 0.00; B -1.93 0.62 1.76; B -1.93 0.62 -1.76; B -0.42 -1.99 1.76; B -0.42 -1.99 -1.76; Hf 1.23 2.53 0.00; Hf 2.81 -0.20 0.00; Hf -1.94 2.42 0.00; Hf 1.13 -2.89 0.00; B -1.96 -1.14 2.12; B -1.97 -1.14 -2.12"}, "path": {"about": "Energies here are r²SCAN's with the quicker settings, over form A, which is the lowest with the final ones. These hops can be repeated without end, and each round advances the guest by 1.57 Å along [0 1 0] on average.", "forms": {"A": {"energy, eV": 0.0, "form": "The guest is on a site of Hf, 0.1 Å from its centre. Empty site: Hf (3.0 Å from the guest)."}}, "hops": [{"from": "A", "to": "A", "in which": "an atom of Hf moves 3.06 Å", "top, eV": 5.31}, {"from": "A", "to": "A", "in which": "the guest moves 2.93 Å", "top, eV": 3.62}]}, "notes_on_the_results": {"doubts": ["The search stopped with hops still untried that might give a lower path."]}, "run_times": ["r²SCAN relaxation of the perfect supercell, in our DFT code (192 atoms): 156 s on 16 vCPUs (AMD EPYC).", "r²SCAN single points at the full cutoff, on the fine mesh with a search for lower electronic states, and on the coarse mesh, in our DFT code, 6 runs (191 to 192 atoms): 860 to 4,921 s each on 32 vCPUs (AMD EPYC, AMD EPYC 9755, Intel Xeon).", "single points in PBEsol, RPBE, optB86b-vdW, in our DFT code, 3 runs (191 to 192 atoms): 279 to 3,779 s each on 8 vCPUs (AMD EPYC).", "relaxations of a reference crystal or molecule in each functional, in our DFT code, 8 runs (2 to 36 atoms): 6 to 37 s each on 8 vCPUs (AMD EPYC).", "a search for forms and paths with the learned potential PET-OMat-S 1.0, which only proposes structures (191 atoms): 2,794 s on 8 vCPUs (AMD EPYC).", "a stretch of the search for the lowest path, which is many r²SCAN relaxations and elastic bands, in our DFT code, 8 runs (191 atoms): 9 to 15,089 s each on 16 vCPUs (AMD EPYC, Intel Xeon).", "single points in HSE06, in our DFT code (191 atoms): 115 s on one H100.", "a search for single sites' forms with the learned potential PET-OMat-S 1.0, which only proposes structures, 2 runs (191 to 192 atoms): 231 to 1,089 s each on 4 vCPUs (AMD EPYC).", "r²SCAN relaxations of one site, in our DFT code, 2 runs (191 to 192 atoms): 166 to 1,050 s each on 8 vCPUs (AMD EPYC).", "single points in PBEsol, RPBE, optB86b-vdW, in our DFT code (192 atoms): 1,222 s on 16 vCPUs (AMD EPYC)."]}